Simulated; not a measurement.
{"formula": "CoRuP", "space_group": "P4/nmm", "property": "band gap", "method": {"name": "HSE06, without phonons or spin–orbit coupling", "program": "dft", "known_error": "In our tests HSE06 closed several narrow gaps, of up to 0.3 eV, and an optical one of 0.75 eV. A zero can also be false where the real crystal has a lower symmetry."}, "notes": ["The run keeps the crystal's symmetry, so it could miss a gap that needs orbitals or charges to order.", "The remaining notes are on the crystal's structure and ground state.", "r²SCAN puts the magnetic metals Cr, Fe and Co too low in energy beside many of their compounds, so one that has been made can seem unstable, most of all where that element is among its competing phases.", "r²SCAN can give a metal moments that are too large, or that the real one lacks, and can choose the wrong order."], "caution": "The crystal's structure or ground state is in some doubt; see the notes after the results.", "structure": {"origin_choice": 2, "cell": {"a": 3.543, "c": 5.654}, "sites": [["Co", "2a", 0.75, 0.25, 0], ["Ru", "2c", 0.25, 0.25, 0.3607], ["P", "2c", 0.25, 0.25, 0.7594]], "relaxed_in": "r²SCAN", "starting_structure": "a calculated one from the Alexandria database"}, "values": {"band_gap_eV": 0.0}, "ground_state": {"method": "r²SCAN", "program": "dft", "energy_above_hull_meV_per_atom": 34, "band_gap_eV": 0.0, "magnetic_order": "ferromagnetic"}, "notes_on_the_results": {"notes": ["Neither spin has a gap at the Fermi level in HSE06.", "The remaining notes are on the crystal's structure and ground state.", "The crystal lies 34 meV per atom above another structure of this formula, one built by analogy with a form of FeCoP, in space group Pnma.", "The ground state leaves out spin–orbit coupling, which is strong on Ru, and can change or remove the moments, and with them the order and any gap."]}, "run_times": {"this_property": ["HSE06 single point with band energies (6 atoms, 216 k-points, bands at 10 k-points, spin-polarised): 20 s on 16 vCPUs (AMD EPYC).", "HSE06 single point (6 atoms, 216 k-points, spin-polarised): 14 s on 16 vCPUs (AMD EPYC).", "Together these used 9.1 vCPU-minutes."]}}